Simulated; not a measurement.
{"formula": "Lu2Ge2O7", "space_group": "P-1", "property": "point defect", "of": {"defect": "Lu vacancy", "site": ["Lu", "2i", 0.2313, 0.4462, 0.2434]}, "method": {"name": "HSE06 supercell at one k-point, with the atoms held where r²SCAN left them after a search in PBEsol, and corrected for its size", "program": "VASP 6.6.1, with our DFT code for the band gap and the permittivities, and pydefect 0.10.1 for the correction", "known_error": "This sort of defect wasn't checked systematically, but donors' levels deeper than 0.1 eV were 0.3 eV from measured ones on average, and anion vacancies' 0.5 eV; it binds localised holes less deeply than our study in r²SCAN, by up to 2 eV in the widest gaps."}, "notes": ["Each charge's spin was chosen at a k-point that splits degenerate levels, and in PBEsol unless another came close there, so a higher one may be the true one. Only the nearest neighbours are listed, so longer bonds may be left out.", "The remaining notes are on the crystal's structure and ground state.", "The gap in r²SCAN is typically 20 to 30% too narrow, by our tests."], "caution": "Some of these results are doubtful; see the notes after them.", "structure": {"cell": {"a": 6.583, "b": 6.795, "c": 6.824, "alpha": 83.87, "beta": 63.16, "gamma": 82.19}, "sites": [["Lu", "2i", 0.2313, 0.4462, 0.2434], ["Lu", "2i", 0.2447, 0.8444, 0.8366], ["Ge", "2i", 0.2302, 0.9387, 0.3514], ["Ge", "2i", 0.298, 0.3336, 0.7299], ["O", "2i", 0.0385, 0.9008, 0.6403], ["O", "2i", 0.1369, 0.1613, 0.9271], ["O", "2i", 0.1435, 0.4632, 0.5959], ["O", "2i", 0.2555, 0.7657, 0.1692], ["O", "2i", 0.3516, 0.5114, 0.87], ["O", "2i", 0.3921, 0.1442, 0.2453], ["O", "2i", 0.4481, 0.7937, 0.4518]], "relaxed_in": "r²SCAN", "starting_structure": "a calculated one from the Open Quantum Materials Database"}, "values": {"host_band_gap_eV": 5.3, "stable_charges": [3, 2, 1, 0, -1, -2, -3], "further_charges_may_be_stable": true, "transition_levels": [{"charges": "+3/+2", "above_valence_band_eV": 0.34, "below_conduction_band_eV": 4.96}, {"charges": "+2/+1", "above_valence_band_eV": 0.84, "below_conduction_band_eV": 4.46}, {"charges": "+1/0", "above_valence_band_eV": 1.25, "below_conduction_band_eV": 4.06}, {"charges": "0/-1", "above_valence_band_eV": 1.59, "below_conduction_band_eV": 3.71}, {"charges": "-1/-2", "above_valence_band_eV": 1.74, "below_conduction_band_eV": 3.56}, {"charges": "-2/-3", "above_valence_band_eV": 2.02, "below_conduction_band_eV": 3.28}]}, "ground_state": {"method": "r²SCAN", "program": "our DFT code", "energy_above_hull_meV_per_atom": 46, "magnetic_order": "none"}, "notes_on_the_results": {"notes": ["Charges from +3 to −3 were calculated, in a supercell of 88 atoms whose images lie 9.9 Å apart. There, at one mean-value k-point, away from Γ, VASP relaxed 52 defect structures with PBEsol, and then, with r²SCAN, the best at each charge that the defect held. A relaxation stops, often at its first step in the second functional, once it is predicted to gain under 4 meV more in the first or 8 meV in the second, and that gain is counted. One that runs out of steps may have up to 50 meV left. The size correction (after Kumagai and Oba) uses a static permittivity of 11.0 to 14.9 by axis. Of two sites it is on the one that is lowest at a charge of −3, by 0.59 eV in PBEsol. Its other charges were started only there, and on another site its levels may differ.", "VASP then ran HSE06 on seven of the defect's structures and on the perfect cell, with the atoms held. Those are the states that were stable in r²SCAN or might become so, and the hybrid hasn't tested any other charge. The valence-band top is the perfect cell's highest level, moved by r²SCAN's step from its k-point to the true top, and the gap of 5.3 eV is HSE06's by our DFT code.", "As the Fermi level rises through the gap, the defect's charge goes from +3 to +2, then +1, then 0, then −1, then −2, then −3. (+3/+2) lies 0.34 eV above the valence-band top and 4.96 eV below the conduction-band bottom. (+2/+1) lies 0.84 eV above the valence-band top and 4.46 eV below the conduction-band bottom. (+1/0) lies 1.25 eV above the valence-band top and 4.06 eV below the conduction-band bottom. (0/−1) lies 1.59 eV above the valence-band top and 3.71 eV below the conduction-band bottom. (−1/−2) lies 1.74 eV above the valence-band top and 3.56 eV below the conduction-band bottom. (−2/−3) lies 2.02 eV above the valence-band top and 3.28 eV below the conduction-band bottom.", "Counting from the valence-band top, the study from r²SCAN's energies, in the same gap, has (+3/+2) at 0.24 eV; (+2/+1) at 0.71 eV; (+1/0) at 1.14 eV; (0/−1) at 1.33 eV; (−1/−2) unsettled at 1.33 eV; (−2/−3) at 2.49 eV. That study's energy at a charge of −2 isn't plain r²SCAN's, whose self-interaction tends to spread a carrier. The trapped hole's energy is taken from its orbital, as calculated in the same structure without that carrier.", "At a charge of −3, one O atom nearby moves 1.0 Å away from the site, and then has 1 Ge at 1.75 Å and 2 Lu at 2.11 to 2.45 Å. At a charge of −2, with one unpaired electron and 81% of the atoms' spin on one O, its 6 nearest O (at first 2.18 to 2.54 Å away) move by 0.1 to 0.8 Å outwards. At a charge of −1, with two unpaired electrons and 79% of the atoms' spin on two O, its 6 nearest O (at first 2.18 to 2.54 Å away) move by up to 0.9 Å outwards. At a charge of 0, with one unpaired electron and 94% of the atoms' spin on two O, one O atom nearby moves 3.4 Å, into the empty site, and then has 1 O at 1.33 Å. At a charge of +1, one O atom nearby moves 2.7 Å, into the empty site, and then has 2 O at 1.41 to 1.57 Å.", "At a charge of +3, HSE06 leaves a force of 1.5 eV/Å, net of any in the perfect cell, on an atom, so that state might gain up to some tenths of an eV by relaxing. With self-interaction taken out, the study in r²SCAN traps a hole 2.49 eV from the valence-band top, at a charge of −2. Methods can differ by half an eV or more on such a carrier, even on one structure.", "At a charge of +1 and −1 at least one starting structure didn't settle, or rearranged the whole cell, and is left out. At a charge of −1 or above, the vacancy's holes can bond the anions around it in many ways. So further starting structures brought those anions together, or moved one towards the empty site. The most promising new structures, if any, were also relaxed in r²SCAN, and count where it finds them clearly lower. A still lower one isn't ruled out.", "The study in r²SCAN has these doubts, which the hybrid hasn't tested. With the Fermi level at the valence-band top, Ge on Lu's site and a distant vacancy of Ge together cost 2.5 eV less, so there this vacancy may turn into such a pair.", "The charge −1 is stable by only 0.07 eV, which is within this method's error, so it may not be stable at all. In the study in r²SCAN, the last hole at a charge of +3 and +2 is bound hardly more deeply, if at all, than one that traps itself in the perfect crystal, which gains 0.93 eV with its self-interaction avoided. So it may belong or pass to the host, and those charges may not be stable. HSE06 often makes so wide a gap too narrow, by a few tenths of an eV or, in the widest, by over 2 eV, so levels may lie further from one edge or both than is given, and one just inside the true gap may be missed.", "The remaining notes are on the crystal's structure and ground state.", "The crystal's relaxation began in space group P1 with 22 atoms in the primitive cell, and ended within 0.03 Å of the higher symmetry of space group P-1.", "The crystal lies 46 meV per atom above another structure of this formula, one built by analogy with a form of Ho₂Ge₂O₇, in space group Fd-3m.", "Another structure of this formula, a measured one (COD 1563634) in space group P4_12_12, lies 28 meV per atom below the crystal."]}, "run_times": {"this_property": ["Our DFT code, r²SCAN single point (22 atoms, 36 k-points): 20 s on 4 vCPUs (AMD EPYC).", "Our DFT code, r²SCAN single point (22 atoms, 180 k-points): 25 s on 16 vCPUs (AMD EPYC).", "Our DFT code, HSE06 single point with band energies (22 atoms, 3×3×3 k-mesh, bands at 1 k-point): 1.9 min on 16 vCPUs (AMD EPYC).", "Our DFT code, r²SCAN single point with band energies (22 atoms, 80 k-points, bands at 4 k-points): 16 s on 16 vCPUs (AMD EPYC).", "Our DFT code, r²SCAN DFPT Γ-point phonons, permittivity and Born charges with their ground state (22 atoms, 36 k-points, further k-points of its own for the field's response): 54 s on 16 vCPUs (AMD EPYC).", "pydefect, finite-size charge corrections, 73 runs: 1 to 4 s each on 4 vCPUs, summing to 2.4 min.", "Its runs, timed or not, include those on the perfect crystal, and the semilocal search for the defect's structures."]}}